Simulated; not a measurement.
{"formula": "Pd3PtIn4", "space_group": "R3", "property": "electric field gradients and quadrupole couplings", "method": {"name": "r²SCAN", "program": "our DFT code", "known_error": "These runs use's own PAW data, which differ from the ground state's."}, "notes": ["The gradients are for atoms at rest. Vzz is the tensor's principal value of largest size. A coupling is the size of eQVzz/h, for the isotope's tabulated quadrupole moment Q (Stone, IAEA, INDC(NDS)-0833, 2021). A site's number counts its element's sites in the structure's order.", "Spin–orbit coupling is left out, which can move the gradients at and beside Pt and In. In our tests it moved some heavy elements' by next to nothing, and Bi's in Bi₂Se₃ by over half.", "At Pd, In1 and In2, a coarser mesh of k-points may change the gradient by up to a quarter, or by 0.04 × 10²¹ V/m² where it is small.", "We haven't compared a gradient at Pt with measurement, so the known error doesn't cover it."], "caution": "Some of these results are doubtful; see the notes after them.", "values": {"sites": {"Pd": {"Vzz_1e21_V_per_m2": -0.77, "asymmetry": 0.82, "isotope": "105Pd", "quadrupole_coupling_size_MHz": 12.2, "highest_NQR_line_MHz": 3.33}, "Pt": {"Vzz_1e21_V_per_m2": 0.01}, "In1": {"Vzz_1e21_V_per_m2": -11.1, "asymmetry": 0.0, "isotope": "115In", "quadrupole_coupling_size_MHz": 207, "highest_NQR_line_MHz": 34.5}, "In2": {"Vzz_1e21_V_per_m2": -8.43, "asymmetry": 0.37, "isotope": "115In", "quadrupole_coupling_size_MHz": 157, "highest_NQR_line_MHz": 25.9}}}, "structure": {"cell": {"a": 7.416, "c": 9.015}, "sites": [["Pd", "9b", 0.029, 0.7668, 0], ["Pt", "3a", 0, 0, 0.5303], ["In", "3a", 0, 0, 0.225], ["In", "9b", 0.1053, 0.3945, 0.4337]], "relaxed_in": "r²SCAN", "starting_structure": "a calculated one from the Open Quantum Materials Database"}, "ground_state": {"method": "r²SCAN", "program": "our DFT code", "energy_above_hull_meV_per_atom": 25, "magnetic_order": "none"}, "notes_on_the_results": {"notes": ["At Pt, a coarser mesh of k-points changes the gradient by 139%.", "By Löwdin's projections in our DFT code, Pt's d orbitals hold 9.13 electrons, and dxy + dx²−y² − (dxz + dyz)/2 − dz² is +0.04, with z along the axis of Vzz. These counts move charge from anions to cations, so they compare only between sites with like neighbours, and to about 0.03 electron. A positive imbalance makes Vzz more positive, but uneven p orbitals, which aren't counted, often outweigh it.", "The gradient at Pd and Pt is what is left of large parts that cancel. In our repeats of gradients over 0.3 × 10²¹ V/m² that passed our other checks, our DFT code's and VASP's sizes differed by over a quarter at 3 of 36 sites of Pd.", "At Pt the asymmetry comes out as 0.00, with Vzz along c (towards a neighbouring In). Only Vzz is given as a value, and it shows only that the gradient is near zero, since in a metal so small a one may be mostly the k-mesh's noise.", "Where the asymmetry is near 1, Vzz's sign and axis say little."]}, "run_times": {"this_property": ["Our DFT code, r²SCAN single point with electric field gradients (8 atoms, 2,662 k-points): 1.9 min on 4 vCPUs (Intel Xeon).", "Our DFT code, r²SCAN single point with electric field gradients on a coarser k-mesh as a check (8 atoms, 1,372 k-points): 1.9 min on 4 vCPUs (Intel Xeon).", "Our DFT code, r²SCAN single point (8 atoms, 648 k-points): 57 s on 4 vCPUs (AMD EPYC).", "Together these used 19 vCPU-minutes."]}}